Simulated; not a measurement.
{"formula": "LaCoRuGe2", "space_group": "I-4m2", "property": "orbital make-up of the electronic states", "method": {"name": "r²SCAN, with Löwdin's projections of the states", "program": "our DFT code", "known_error": "In our tests on 61 crystals, our DFT code and VASP agreed within 0.05 eV on a centre and 1 point on a share nine times in ten, but another choice of orbitals often changes a share by 10 to 60% of itself, and typically moves a centre by 0.1 eV, or by 0.3 for an early metal's d and 0.7 for a metal's p."}, "notes": ["Our DFT code projects the states on free atoms' orbitals, made orthogonal by Löwdin's method, and our own script averages over energy, so counts and shares are approximate.", "A shell's centre is the mean energy of the middle 80% of its filled states, over all its element's atoms, and its marks are the means around their 10% and 90% points. Its count includes its share of the bonds, so a formally empty shell has one too.", "Energies are from the Fermi level, and states are counted down to −12 eV, or −17 for La 5d, Ge 4s and Ge 4p. A shell may have gaps between its marks, so its centre is a mean and needn't be a level. Weight in a distant band can pull a mark far out, and the centre too.", "Densities of states are of both spins, and are converged to about 5%, except beside narrow peaks and in dips. Those at the Fermi level are averaged over about 0.1 eV, so beside a steep edge they take in its tail.", "The rest of the states lies in shells that aren't named, such as most elements' outer s, or in no orbital, as between the atoms. Most metals' empty p shells aren't projected on, so their neighbours' counts and shares take in part of that weight.", "The d shell of La is wide enough to take in part of the neighbours' states, so its weight in the filled states and at the Fermi level can be too high.", "The f shell of La is empty in the free atom, so its count is mixed in from other states, and its weight in the filled states and at the Fermi level depends much on the projection.", "The remaining notes are on the crystal's structure and ground state.", "r²SCAN puts the magnetic metals Cr, Fe and Co too low in energy beside many of their compounds, so one that has been made can seem unstable, most of all where that element is among its competing phases."], "values": {"filled_shells": {"La 5d": {"electrons_per_atom": 2.1, "centre_eV": -2.8, "lower_mark_eV": -8.2, "upper_mark_eV": -0.4}, "La 4f": {"electrons_per_atom": 0.2, "centre_eV": -1.92, "lower_mark_eV": -5.2, "upper_mark_eV": -0.3}, "Co 3d": {"electrons_per_atom": 8.0, "centre_eV": -1.59, "lower_mark_eV": -3.1, "upper_mark_eV": -0.8}, "Ru 4d": {"electrons_per_atom": 7.5, "centre_eV": -2.53, "lower_mark_eV": -4.8, "upper_mark_eV": -0.9}, "Ge 4s": {"electrons_per_atom": 1.3, "centre_eV": -9.22, "lower_mark_eV": -10.2, "upper_mark_eV": -5.8}, "Ge 4p": {"electrons_per_atom": 2.8, "centre_eV": -3.36, "lower_mark_eV": -5.6, "upper_mark_eV": -1.3}}, "states_at_the_fermi_level_per_eV_per_atom": 0.57, "mean_states_per_eV_per_atom_in_ranges_from_the_fermi_level": {"−1.5 to 0 eV": 1.05, "−0.3 to 0 eV": 0.48, "0 to 0.3 eV": 0.49, "0 to 1.5 eV": 0.66}, "shares_at_the_fermi_level_percent": {"La 5d": 28, "Co 3d": 23, "Ru 4d": 19, "Ge 4p": 17, "La 4f": 3, "Ge 4s": 2, "the rest": 8}, "states_at_the_fermi_level_per_eV_per_atom_of_its_element": {"La 5d": 0.8, "La 4f": 0.081, "Co 3d": 0.66, "Ru 4d": 0.53, "Ge 4s": 0.031, "Ge 4p": 0.24}}, "structure": {"cell": {"a": 4.158, "c": 10.395}, "sites": [["La", "2a", 0, 0, 0], ["Co", "2c", 0, 0.5, 0.25], ["Ru", "2d", 0, 0.5, 0.75], ["Ge", "4e", 0, 0, 0.3646]], "relaxed_in": "r²SCAN", "starting_structure": "a calculated one, made by putting other elements into a structure from the Materials Project or the Crystallography Open Database and relaxing it with the learned potential PET-OMat"}, "ground_state": {"method": "r²SCAN", "program": "our DFT code", "energy_above_hull_meV_per_atom": 27, "magnetic_order": "none"}, "notes_on_the_results": {"notes": ["Within 1.5 eV of the Fermi level the density of states, per eV and atom and averaged over about 0.1 eV, is highest (1.87) at −1.25 eV. It stays above half of that from −1.78 to −0.68 eV, which reaches beyond those 1.5 eV. Within 1.5 eV of the Fermi level it is lowest (0.34) at the upper end of that range."]}, "run_times": {"this_property": ["Our DFT code, r²SCAN single point with density of states (5 atoms, 9×9×9 k-mesh, 17×17×17 k-mesh for the density of states): 64 s on 4 vCPUs (AMD EPYC)."]}}